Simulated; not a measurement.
{"formula": "Ba4Zn3Ga2", "space_group": "C2/m", "property": "plasma frequency and Fermi velocity", "method": {"name": "r²SCAN", "program": "The DFT code and BoltzTraP2 26.3.1", "known_error": "In our tests on 28 metals, its plasma frequencies missed the measured ones by 13% in the median and were mostly too high, most of all in the magnets Fe and FeSn, at 1.7 and 2.6 times the measured."}, "notes": ["BoltzTraP2 interpolated the bands from 2064 irreducible k-points. The sums over the Fermi surface are at 300 K, without spin–orbit coupling. The plasma frequency is Drude's, unscreened. All electrons are taken to have one mean free path λ, which isn't calculated. Correlations that make electrons heavier are left out.", "These are the figures of the magnetic order that is given, and can change much with that order."], "values": {"plasma_frequency_eV": 2.29, "rms_fermi_velocity_1e5_m_per_s": 3.35, "resistivity_times_mean_free_path_1e-16_ohm_m2": 34.5, "lowest_plasma_frequency_eV": 1.26, "highest_plasma_frequency_eV": 3.34, "resistivity_times_mean_free_path_along_best_axis_1e-16_ohm_m2": 18.3, "resistivity_times_mean_free_path_along_worst_axis_1e-16_ohm_m2": 88.9}, "structure": {"cell": {"a": 17.402, "b": 4.262, "c": 7.959, "beta": 107.24}, "sites": [["Ba", "4i", 0.2406, 0, 0.2029], ["Ba", "4i", 0.4209, 0, 0.601], ["Zn", "2a", 0, 0, 0], ["Zn", "4i", 0.0841, 0, 0.7731], ["Ga", "4i", 0.4135, 0, 0.0329]], "relaxed_in": "r²SCAN", "starting_structure": "a calculated one from the Alexandria database"}, "ground_state": {"method": "r²SCAN", "program": "dft", "energy_above_hull_meV_per_atom": 76, "magnetic_order": "antiferromagnetic"}, "notes_on_the_results": {"notes": ["The plasma frequency is 3.34 eV along b, 1.73 at 2° from the normal to the ab plane and 1.26 at 2° from a, with a root mean square of 2.29. On their own k-mesh, these sums have 0.56 states per eV and atom at the Fermi level.", "The resistivity times λ is 18.3 × 10⁻¹⁶ Ω m² along b, 47.7 at 2° from the normal to the ab plane and 88.9 at 2° from a, with a harmonic mean of 34.5.", "The remaining notes are on the crystal's structure and ground state.", "Each spin is spread over several atoms or lies between them. The spin density's absolute value adds up to 1.29 μB per formula unit, and the moments within atomic spheres, without their signs, to 0.16. The state that counts as parallel spins has a net moment of 0.60 μB per formula unit, though part of that state's own spin density is opposed, so that its absolute value adds up to 0.87. DFT often gives a metal weak moments that the real one lacks, so this one's may not be real."]}, "run_times": {"this_property": ["r²SCAN single point with band energies, 11 runs (18 atoms, 196 k-points, spin-polarised): from 2.1 min (bands at 44 k-points) to 9.3 min (bands at 790 k-points) on 16 vCPUs (Intel Xeon), summing to 54 min.", "BoltzTraP2, band interpolation and Boltzmann transport, 5 runs (18 atoms, 24 bands): from 4 s (44 irreducible k-points) to 31 s (2,064 irreducible k-points) on 4 vCPUs, summing to 55 s.", "Together these used 15 vCPU-hours."]}}